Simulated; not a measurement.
{"formula": "ZrRh4Sn6", "space_group": "I-42m", "property": "plasma frequency and Fermi velocity", "method": {"name": "r²SCAN", "program": "The DFT code and BoltzTraP2 26.3.1", "known_error": "In our tests on 28 metals, its plasma frequencies missed the measured ones by 13% in the median and were mostly too high, most of all in the magnets Fe and FeSn, at 1.7 and 2.6 times the measured."}, "notes": ["BoltzTraP2 interpolated the bands from 244 irreducible k-points. The sums over the Fermi surface are at 300 K, without spin–orbit coupling. The plasma frequency is Drude's, unscreened. All electrons are taken to have one mean free path λ, which isn't calculated. Correlations that make electrons heavier are left out."], "structure": {"cell": {"a": 6.886, "c": 9.62}, "sites": [["Zr", "2a", 0, 0, 0], ["Rh", "8i", 0.1917, 0.1917, 0.4286], ["Sn", "4c", 0, 0.5, 0], ["Sn", "8i", 0.1545, 0.1545, 0.7109]], "relaxed_in": "r²SCAN", "starting_structure": "a calculated one from the Alexandria database"}, "values": {"plasma_frequency_eV": 2.66, "rms_fermi_velocity_1e5_m_per_s": 3.67, "resistivity_times_mean_free_path_1e-16_ohm_m2": 28.1, "lowest_plasma_frequency_eV": 2.37, "highest_plasma_frequency_eV": 3.16, "resistivity_times_mean_free_path_along_best_axis_1e-16_ohm_m2": 20.4, "resistivity_times_mean_free_path_along_worst_axis_1e-16_ohm_m2": 34.5}, "ground_state": {"method": "r²SCAN", "program": "dft", "energy_above_hull_meV_per_atom": 93, "magnetic_order": "none"}, "notes_on_the_results": {"notes": ["The plasma frequency is 2.37 eV in the ab plane and 3.16 along c, with a root mean square of 2.66. On their own k-mesh, these sums have 0.42 states per eV and atom at the Fermi level.", "The resistivity times λ is 34.5 × 10⁻¹⁶ Ω m² in the ab plane and 20.4 along c, with a harmonic mean of 28.1."]}, "run_times": {"this_property": ["r²SCAN single point with band energies (11 atoms, 192 k-points, bands at 40 k-points): 40 s on 4 vCPUs (Intel Xeon).", "r²SCAN single point with band energies, 4 runs (11 atoms, 192 k-points): from 10 s (bands at 102 k-points) to 34 s (bands at 244 k-points) on 16 vCPUs (AMD EPYC), summing to 1.7 min.", "BoltzTraP2, band interpolation and Boltzmann transport, 3 runs (11 atoms): from 3 s (4 bands, 40 irreducible k-points) to 3 s (6 bands, 244 irreducible k-points) on 4 vCPUs (AMD EPYC), summing to 9 s.", "Together these used 30 vCPU-minutes."]}}